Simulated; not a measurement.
{"formula": "CaPd2GaSi", "space_group": "P4/nmm", "property": "optical response and colour of a metal", "method": {"name": "r²SCAN", "program": "dft", "known_error": "In our tests on 21 metals, its reflectance near 633 nm missed the measured one by 4 percentage points in the median, but by 19 to 28 in copper, TiN and AuAl₂, and in an earlier test by 38 in VN."}, "notes": ["The spectrum is that of independent particles, without local fields or spin–orbit coupling. The free electrons' damping isn't calculated, but taken as 0.1 eV. The transitions between bands are smeared by 0.1 eV, and their lifetimes, which would smooth peaks and dips, are left out.", "A reflectance is a flat surface's at normal incidence, and the colour is that of its mirror reflection in daylight. They and ε are means over polarisations. The film is free-standing and has that mean ε, and the sunlight is AM1.5G. The sphere is far smaller than the wavelength, and a value for a range is a mean over photon energy.", "The lowest plasmon is taken as the first energy at which ε₁ rises through zero with an ε₂ under 2, or under 5 if that zero is sharp. The strongest peak of energy loss can lie far higher. Over 8 eV ε₁ often grazes zero, so the plasmon can be many eV wide, and another zero could have counted. Its energy hasn't been tested against measurement."], "structure": {"origin_choice": 2, "cell": {"a": 4.199, "c": 10.242}, "sites": [["Ca", "2c", 0.25, 0.25, 0.2462], ["Pd", "2a", 0.75, 0.25, 0], ["Pd", "2c", 0.25, 0.25, 0.6445], ["Ga", "2b", 0.75, 0.25, 0.5], ["Si", "2c", 0.25, 0.25, 0.877]], "relaxed_in": "r²SCAN", "starting_structure": "a calculated one from the Open Quantum Materials Database"}, "values": {"unscreened_plasma_energy_of_free_electrons_eV": 5.59, "least_unscreened_plasma_energy_over_polarisations_eV": 4.99, "polarisation_of_plasmon_and_onset": "across c", "lowest_plasmon_eV": 14.21, "interband_onset_eV": null, "reflectance_percent": {"450 nm": 60, "550 nm": 70, "633 nm": 75, "650 nm": 75}, "permittivity_at_633_nm": {"ε1": -14, "ε2": 9.5}, "interband_ε2": {"0.5 eV": 92, "0.75 eV": 51, "1 eV": 26, "1.25 eV": 19, "1.5 eV": 18, "2 eV": 8.5, "3 eV": 3.6, "5 eV": 5.4}, "plasmonic_quality_−ε1/ε2_at_633_nm": 1.4, "colour_CIELAB": {"L*": 87, "a*": -1, "b*": 9, "C*": 9}, "sunlight_absorbed_by_an_opaque_piece_percent": 26, "daylight_through_a_10_nm_film_percent": 42, "width_of_hyperbolic_range_eV": 0.0, "absorption_of_a_small_sphere_in_water_um2_per_um3": {"400 to 700 nm": 39, "700 to 1350 nm": 3.7}, "mean_interband_ε2_from_800_to_2500_nm": 36}, "ground_state": {"method": "r²SCAN", "program": "dft", "energy_above_hull_meV_per_atom": 4, "magnetic_order": "none"}, "notes_on_the_results": {"notes": ["The free electrons' plasma energy is 5.59 eV (5.9 across c and 5.0 along c). The plasmon is given for light polarised across c, where the crystal conducts best. That polarisation's ε₁ first rises through zero at 3.93 eV, but with an ε₂ of 4.6 that is too damped to count as a plasmon. With such a loss a zero counts only if its width is under a fifth of its energy, and this one's width is 2.49 eV. The lowest zero that is sharp, or has little loss, is the plasmon at 14.21 eV. By axis, the lowest plasmons are: none under 8 eV (a zero at 3.93 eV is too damped) across c and 3.16 eV along c.", "Up to 8 eV, the mean ε₂ of the transitions between bands has a local peak of 6.0 at 4.6 eV. For light polarised across c, the ε₂ of the transitions between bands is already over 1 at 0.3 eV, the lowest energy that is looked at, so no onset is given. A clear window, in which it stays under 1 just above the plasmon, is looked for only where the plasmon lies under 5 eV.", "At 633 nm, by axis, ε is −11 + 10i across c and −18 + 8.3i along c. Depending on the polarisation, it reflects 71% across c and 83% along c, a contrast of 12 points.", "Between 0.5 and 5 eV, a small sphere of it in water absorbs with its most prominent peak at 2.88 eV, where its cross-section for each volume is 88 μm² per μm³ and ε is −3.2 + 2.2i. The sphere's plasmon needs ε₁ near −3.5 and a small ε₂.", "From 4.82 eV to 6.34 eV, ε₁ is negative for one polarisation and positive for another, and that is the widest of several such stretches. But to count as hyperbolic it has to be larger in size than ε₂ in both, and no such range is 0.05 eV wide. Within that stretch it comes nearest at 5.54 eV, where ε is 0.79 + 5.2i across c and −0.99 + 6.3i along c."]}, "run_times": {"this_property": ["r²SCAN single point with independent-particle optics (10 atoms, 384 k-points, 84 empty bands, k·p interpolation between the k-points): 45 min on 4 vCPUs (AMD EPYC)."]}}